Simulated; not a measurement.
{"subject": "Segregation of Sn to the coincidence interface of Cu(111) with Ru(0001)", "series": ["Guests at the coincidence interface of Cu(111) with Ru(0001), in which the guest changes", "Sn at the interfaces of Cu (fcc), in which the other material or the faces that meet changes"], "method": "Plane-wave PAW r²SCAN, at a cutoff of 450 eV, with no spin–orbit coupling, zero-point energy or entropy. The periodic cell has 139 sites and one guest for every 0.72 nm² of the interface, 9.1 Å from its images. Its size is fixed, and its second interface, whose atoms are held, is 14.7 Å away across the Cu. The learned potential PET-MAD proposed forms at the interface from 25 starts. r²SCAN relaxed 7 of those forms, mostly the likeliest to be lowest. The perfect crystal, in a cell of 108 sites, was searched likewise. The starts had the guest both on sites and in holes, and an atom that it replaces goes to the perfect crystal. A guest beside a vacancy wasn't tried, and a large one may lie lower there. Nor was it tried on the sites of the Ru or inside that, where it may lie lower. Relaxations ran to 0.015 eV/Å, looser than the program's default, on 6 k-points with a Gaussian smearing of 0.25 eV. Each energy is a single point on 35 k-points, at a smearing of 0.15 eV, with a search for lower electronic states, extrapolated to no smearing. In those the program solves a few k-points and interpolates to the rest, which isn't its default, and the search's trials take a coarser mesh. The other cells' meshes are about as dense. The other methods are such single points on r²SCAN's lowest structures, scaled to their own volume of Cu: PBEsol (360 eV, lengths × 0.9964) and RPBE (360 eV, lengths × 1.0269). Neighbours are an element's atoms up to 1.25 times as far as its nearest. A segregation energy is a form's energy less that of the guest's lowest form in the perfect crystal, so a negative one means that the interface binds it. Whether the guest would dissolve or precipitate isn't tested.", "known_errors": "In our tests on 6 cases at interfaces, twice the area moved the lowest segregation energy by 0.04 eV on average (8% of the mean size, and at most 0.11 eV), and the change in the work of separation by 0.07 eV on average (8% of the mean size, and at most 0.18 eV). Harder searches on other potentials found a form over 0.05 eV lower, in the bulk or at the interface, in none of 20 random cases, and on the faces in 4 of 20. None of those tests had a compound wire or SiO2. ", "lab_check": "Too few measurements could be compared to pass or fail our segregation energies at interfaces. Against the only one, a loosely measured enthalpy at Al's interface with Al₂O₃, r²SCAN bound the guest too weakly, by 57% of the measured size.", "clean_interface": {"method": "r²SCAN", "surface_cells_of_wire_and_partner": [13, 12], "angle_between_their_shortest_lattice_vectors_deg": 16.1, "wire_strain_percent": 0, "partner_principal_strains_percent": [-2.7, -2.7], "wire_thickness_A": 14.7, "partner_thickness_A": 8.7, "wire_atoms_in_a_full_layer": 13, "wire_atoms_added_at_the_interface": 0, "wires_outer_layers": [{"atoms": 13, "spacing_from_the_partners_first_layer_A": 2.29}], "pairs_across_the_interface": {"Cu-Ru": {"shortest_A": 2.47, "within_3.34_A": {"pairs_per_nm2": 58.4, "mean_A": 2.85}}}, "work_of_separation_J_m2": 3.27, "work_of_parting_one_layer_within_the_wire_J_m2": 3.22, "found_by": "learned potentials' searches over translations and the number of the wire's atoms, with the lowest forms relaxed in r²SCAN. The orientation and termination were chosen, and the interface was kept sharp."}, "in_the_perfect_crystal": [{"form": "in place of Cu", "r²SCAN": {"site_without_the_guest": {"neighbours": "12 Cu at a mean 2.53 Å", "Voronoi_volume_A3": 11.4}, "guest_to_neighbours_A": {"Cu": [2.62, 2.62, 2.62, 2.62, 2.62, 2.62, 2.62, 2.62, 2.62, 2.62, 2.62, 2.62]}, "guest_Voronoi_volume_A3": 12.7, "largest_move_of_the_host_A": 0.09, "guest_Bader_charge_e": 0.35}}], "at_the_interface": [{"form": "in place of Cu, 1.1 Å from the plane", "such_places_per_nm2": 4.17, "r²SCAN": {"site_without_the_guest": {"neighbours": "9 Cu at a mean 2.54 Å and 3 Ru at a mean 2.73 Å", "Voronoi_volume_A3": 12.2}, "guest_to_neighbours_A": {"Cu": [2.51, 2.6, 2.62, 2.63, 2.63, 2.66, 2.66, 2.67, 2.67], "Ru": [2.65, 2.78, 2.88]}, "guest_Voronoi_volume_A3": 13.3, "largest_move_of_the_host_A": 0.17, "guest_Bader_charge_e": 0.41, "segregation_energy_eV": -0.41}}, {"form": "in place of Cu, 1.1 Å from the plane", "such_places_per_nm2": 4.17, "r²SCAN": {"site_without_the_guest": {"neighbours": "9 Cu at a mean 2.54 Å and 3 Ru at a mean 2.81 Å", "Voronoi_volume_A3": 12.2}, "guest_to_neighbours_A": {"Cu": [2.51, 2.53, 2.59, 2.61, 2.65, 2.65, 2.66, 2.69, 2.71], "Ru": [2.63, 2.72, 3.21, 3.25]}, "guest_Voronoi_volume_A3": 13.3, "largest_move_of_the_host_A": 0.18, "guest_Bader_charge_e": 0.41, "segregation_energy_eV": -0.36}}, {"form": "in place of Cu, 1.1 Å from the plane", "such_places_per_nm2": 1.39, "r²SCAN": {"site_without_the_guest": {"neighbours": "9 Cu at a mean 2.54 Å and 3 Ru at a mean 2.68 Å", "Voronoi_volume_A3": 12.0}, "guest_to_neighbours_A": {"Cu": [2.56, 2.58, 2.58, 2.64, 2.64, 2.64, 2.65, 2.66, 2.66], "Ru": [2.72, 2.73, 2.75]}, "guest_Voronoi_volume_A3": 13.2, "largest_move_of_the_host_A": 0.15, "guest_Bader_charge_e": 0.39, "segregation_energy_eV": -0.35}}, {"form": "in place of Cu, 1.1 Å from the plane", "such_places_per_nm2": 4.17, "r²SCAN": {"site_without_the_guest": {"neighbours": "9 Cu at a mean 2.53 Å and 3 Ru at a mean 2.80 Å", "Voronoi_volume_A3": 12.2}, "guest_to_neighbours_A": {"Cu": [2.54, 2.55, 2.57, 2.6, 2.62, 2.66, 2.67, 2.69, 2.72], "Ru": [2.58, 2.83, 3.1]}, "guest_Voronoi_volume_A3": 13.4, "largest_move_of_the_host_A": 0.15, "guest_Bader_charge_e": 0.41, "segregation_energy_eV": -0.33}}, {"form": "in place of Cu, 1.2 Å from the plane (the roomiest site)", "such_places_per_nm2": 4.17, "r²SCAN": {"site_without_the_guest": {"neighbours": "9 Cu at a mean 2.52 Å and 1 Ru at a mean 2.47 Å", "Voronoi_volume_A3": 12.2}, "guest_to_neighbours_A": {"Cu": [2.52, 2.56, 2.59, 2.61, 2.63, 2.63, 2.67, 2.69, 2.72], "Ru": [2.55, 3.05, 3.12]}, "guest_Voronoi_volume_A3": 13.5, "largest_move_of_the_host_A": 0.28, "guest_Bader_charge_e": 0.43, "segregation_energy_eV": -0.28}}, {"form": "in place of Cu, 3.2 Å from the plane", "such_places_per_nm2": 4.17, "r²SCAN": {"site_without_the_guest": {"neighbours": "12 Cu at a mean 2.54 Å", "Voronoi_volume_A3": 11.5}, "guest_to_neighbours_A": {"Cu": [2.58, 2.6, 2.6, 2.6, 2.61, 2.62, 2.62, 2.64, 2.64, 2.64, 2.65, 2.65]}, "guest_Voronoi_volume_A3": 12.7, "largest_move_of_the_host_A": 0.12, "guest_Bader_charge_e": 0.36, "segregation_energy_eV": -0.05}}, {"form": "in place of Cu, 3.3 Å from the plane (the tightest site)", "such_places_per_nm2": 1.39, "r²SCAN": {"site_without_the_guest": {"neighbours": "12 Cu at a mean 2.52 Å", "Voronoi_volume_A3": 11.3}, "guest_to_neighbours_A": {"Cu": [2.59, 2.6, 2.6, 2.6, 2.6, 2.6, 2.61, 2.61, 2.61, 2.62, 2.63, 2.63]}, "guest_Voronoi_volume_A3": 12.5, "largest_move_of_the_host_A": 0.13, "guest_Bader_charge_e": 0.36, "segregation_energy_eV": 0.08}}], "lowest_form": {"segregation_energy_eV": {"r²SCAN": -0.41, "PBEsol": -0.39, "RPBE": -0.47}, "agreement": "The methods agree on the sign. In r²SCAN, PBEsol and RPBE the interface binds the guest. They span 0.08 eV, or 17% of the largest."}, "cohesion": {"method": "The cell is parted between its two materials by 13 Å of vacuum, with a dipole correction, and relaxed. The change in the work of separation is the guest's energy on the faces less that in its lowest form at the interface (Rice and Wang's measure), so a positive one strengthens it and a negative one embrittles it. This is ideal brittle parting, with no plasticity, and it matters only as far as the guest gathers there. r²SCAN relaxed 3 of the potential's forms on the faces. The two materials stay joined at the cell's second interface.", "lab_check": "This sort missed its lab check, of the sign of a guest's effect on adhesion. With the guest in the lowest form that counted on either face, r²SCAN (in some cases r²SCAN+rVV10) had the right sign in 12 of 13 cases where it lowers a measured adhesion, and in 6 of 11 where it raises one (3 of 11 before we found values on oxides' faces unsound, and stopped counting them). With the guest kept on the wire's face those were 9 of 13 and 9 of 11. Most of the measurements are loose, and a bare face can be far more reactive than a real one.", "doubts": ["Some of these results are doubtful; see the notes after them."], "with_the_guest_on_the_face_of_the_wire": {"form": "in place of Cu, 0.6 Å beyond the outermost plane of the face of Cu", "r²SCAN": {"site_without_the_guest": {"neighbours": "9 Cu at a mean 2.52 Å"}, "guest_off_that_site_A": 0.63, "guest_to_neighbours_A": {"Cu": [2.64, 2.64, 2.64, 2.64, 2.64, 2.64, 3.02, 3.02, 3.03]}, "largest_move_of_the_host_A": 0.07, "guest_Bader_charge_e": 0.22, "change_in_work_function_eV": -0.1, "segregation_energy_eV": -1.51}, "change_in_work_of_separation_eV_per_guest": {"r²SCAN": -1.1, "PBEsol": -1.04, "RPBE": -0.71}, "at_this_coverage": {"r²SCAN": {"J_m2": -0.24, "percent_of_the_clean_work": -7.5}}, "agreement": "The methods agree on the sign. In r²SCAN, PBEsol and RPBE it lowers the work of this parting, which isn't the easiest. They span 0.39 eV, or 35% of the largest."}, "with_the_guest_on_the_face_of_the_other_material": {"form": "added, 2.2 Å beyond the outermost plane of the face of Ru", "r²SCAN": {"guest_to_neighbours_A": {"Ru": [2.71, 2.71, 2.71]}, "largest_move_of_the_host_A": 0.06, "guest_Bader_charge_e": 0.39, "change_in_work_function_eV": -0.25, "segregation_energy_eV": -1.52}, "change_in_work_of_separation_eV_per_guest": {"r²SCAN": -1.11, "PBEsol": -1.02, "RPBE": -0.94}, "at_this_coverage": {"r²SCAN": {"J_m2": -0.25, "percent_of_the_clean_work": -7.6}}, "agreement": "The methods agree on the sign. In r²SCAN, PBEsol and RPBE it lowers the work of separation of the interface. They span 0.17 eV, or 15% of the largest."}, "notes_on_the_results": {"doubts": ["The clean Cu parts more easily within itself, so this isn't where the joint would break, and its own atoms may also gain by staying on the other face."]}}, "structure": {"about": "The lowest form at the interface, relaxed in r²SCAN, in Å, from the guest outwards. The interface is normal to z.", "cell": [[8.849, 2.189, 0.0], [-6.32, 6.568, 0.0], [0.0, 0.0, 23.36]], "atoms": "Sn 0.00 0.00 0.00; Cu 1.14 -2.24 -0.04; Cu 1.37 2.20 -0.16; Cu -1.37 2.23 -0.03; Cu -0.07 -1.46 -2.18; Cu -2.63 0.13 -0.01; Ru -1.00 0.85 2.30; Cu 1.26 0.77 -2.21; Cu -1.40 -2.26 -0.02; Cu 2.67 0.08 -0.02; Cu -1.33 0.80 -2.17; Ru 1.57 0.10 2.29; Ru -0.30 -1.74 2.27; Cu 2.48 -1.42 -2.09; Cu -2.59 -1.39 -2.11; Ru 0.92 2.69 2.26; Cu -0.05 2.96 -2.14; Ru -2.86 -1.04 2.26; Ru 2.24 -2.48 2.25; Cu 3.73 -2.13 0.02; Ru -1.58 3.40 2.25; Cu 1.20 -3.60 -2.17; Cu 3.76 0.79 -2.14; Ru 0.09 -0.27 4.40; Ru -3.48 1.52 2.26; Cu -1.36 -3.61 -2.16; Cu 1.20 -0.69 -4.21; Cu -1.33 -0.67 -4.20; Cu -3.82 0.82 -2.17; Cu 2.50 2.97 -2.23; Cu -2.57 3.00 -2.11; Cu -0.05 1.52 -4.22; Ru 3.44 1.89 2.26; Cu -3.90 2.33 -0.08; Ru 4.08 -0.65 2.24; Ru -0.53 2.29 4.39; Cu -5.03 0.15 -0.16; Ru 1.99 1.56 4.36; Ru -2.43 0.45 4.40; Cu 5.07 0.07 -0.01; Cu -0.08 -2.88 -4.22; Cu 2.48 1.51 -4.24; Cu -2.58 1.54 -4.21; Ru -1.80 -2.09 4.39; Ru 2.62 -1.01 4.38; Ru 0.73 -2.82 4.37; Cu 4.99 -1.40 -2.08; Cu 3.72 -0.67 -4.17; Cu 2.47 -2.86 -4.19; Cu -2.61 -2.85 -4.18; Cu -3.85 -0.66 -4.20; Cu 1.19 3.71 -4.22; Cu -1.32 3.72 -4.18; Ru -3.06 3.01 4.37; Ru 1.36 4.12 4.35; Cu -0.08 0.07 -6.26; Ru 4.52 0.82 4.36; Cu 6.22 -2.28 -0.04; Ru -0.95 0.83 6.55; Ru -4.96 1.19 4.35; Ru 1.58 0.09 6.53; Cu 1.19 -2.13 -6.26; Cu 2.45 0.05 -6.26; Cu -1.35 -2.12 -6.25; Cu -2.60 0.08 -6.25; Cu 1.19 2.26 -6.27; Ru -0.33 -1.74 6.55; Ru -5.97 2.29 2.26; Cu -1.33 2.27 -6.26; Cu -5.11 1.53 -4.24; Cu -6.46 2.20 -0.18; Ru 5.16 -1.72 4.38; Ru 0.95 2.65 6.51; Ru 6.65 -1.34 2.26; Ru -2.86 -0.99 6.55; Ru 2.20 -2.47 6.53; Ru -1.58 3.38 6.53; Ru -3.49 1.56 6.53; Cu 3.72 -2.12 -6.25; Ru 3.46 1.93 6.50; Cu -3.86 2.26 -6.27; Ru 4.10 -0.63 6.53; Cu 4.97 0.07 -6.24; Cu -5.13 0.07 -6.28; Cu -0.09 -1.39 -8.30; Cu 1.17 0.81 -8.32; Cu -1.35 0.82 -8.29; Ru 0.12 -0.31 8.63; Cu 2.43 -1.39 -8.33; Cu -2.63 -1.38 -8.29; Cu -0.09 3.02 -8.32; Ru -0.50 2.27 8.64; Ru -2.41 0.50 8.63; Ru 2.02 1.54 8.63; Ru -1.85 -2.09 8.63; Cu 6.24 -2.11 -6.25; Ru 2.63 -1.03 8.65; Ru 0.70 -2.85 8.64; Cu 3.68 0.80 -8.32; Cu 1.19 -3.59 -8.32; Cu -1.35 -3.56 -8.31; Ru -6.01 2.28 6.51; Cu 2.44 3.00 -8.33; Cu -3.88 0.80 -8.31; Cu -2.61 3.00 -8.33; Cu -6.40 2.25 -6.28; Ru 6.63 -1.37 6.53; Ru 1.33 4.10 8.63; Ru -3.04 3.03 8.65; Cu 4.96 -1.37 -8.32; Ru 4.51 0.86 8.64; Ru -4.96 1.22 8.63; Ru 5.13 -1.72 8.65; Cu -1.37 -0.64 -10.30; Cu 1.15 -0.62 -10.36; Cu -0.12 1.60 -10.35; Cu -0.05 -2.84 -10.35; Cu 2.40 1.56 -10.39; Cu -2.64 1.53 -10.36; Cu -0.19 0.21 11.02; Cu 3.67 -0.65 -10.40; Cu -2.61 -2.84 -10.36; Cu 2.44 -2.85 -10.40; Cu -3.93 -0.68 -10.35; Cu 1.18 3.76 -10.39; Cu 2.39 0.16 10.91; Cu 1.21 -1.97 10.93; Cu 1.09 2.34 10.89; Cu -1.51 2.28 10.93; Cu -1.24 -2.08 11.02; Cu -2.70 -0.03 11.02; Cu 3.68 -2.09 10.87; Cu -5.15 1.52 -10.39; Cu -3.95 2.23 10.91; Cu 4.96 -2.81 -10.40; Cu 5.02 -0.02 10.93; Cu -5.19 0.02 10.89; Cu 6.27 -2.11 10.91; Cu -6.36 2.31 10.89"}, "run_times": ["relaxations with the learned potential PET-MAD, which propose the guest's sites, 3 runs (108 to 139 atoms): 125 to 328 s each on 16 vCPUs (AMD EPYC).", "r²SCAN relaxation, 14 runs (108 to 139 atoms): 87 to 392 s each on 8 vCPUs (AMD EPYC).", "r²SCAN single point, with a search for lower electronic states, in the DFT code, 11 runs (108 to 140 atoms): 354 to 1,979 s each on 16 vCPUs (AMD EPYC, Intel Xeon).", "r²SCAN single point, with a search for lower electronic states, in the DFT code (108 atoms): 37 s on one H200.", "PBEsol stresses of the perfect crystal, for its lattice, in the DFT code (1 atoms): 4 s on 16 vCPUs (AMD EPYC).", "PBEsol single point, with a search for lower electronic states, in the DFT code, 2 runs (108 atoms): 315 to 319 s each on 8 vCPUs (AMD EPYC).", "RPBE stresses of the perfect crystal, for its lattice, in the DFT code (1 atoms): 5 s on 16 vCPUs (AMD EPYC).", "RPBE single point, with a search for lower electronic states, in the DFT code, 2 runs (108 atoms): 418 to 466 s each on 8 vCPUs (AMD EPYC).", "PBEsol single point, with a search for lower electronic states, in the DFT code, 4 runs (139 to 140 atoms): 25 to 40 s each on one H200.", "PBEsol single point, with a search for lower electronic states, in the DFT code (139 atoms): 26 s on one H100.", "RPBE single point, with a search for lower electronic states, in the DFT code, 5 runs (139 to 140 atoms): 28 to 48 s each on one H200.", "r²SCAN relaxation, 4 runs (139 to 140 atoms): 290 to 345 s each on 16 vCPUs (AMD EPYC).", "r²SCAN single point, with a search for lower electronic states, in the DFT code (139 atoms): 81 s on one H100."]}